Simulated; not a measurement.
{"formula": "GdPdIn2", "space_group": "Cmcm", "property": "Mössbauer parameters", "of": {"nucleus": "155Gd"}, "method": {"name": "r²SCAN", "program": "dft", "known_error": "In our tests its isomer shifts missed 17 measured ones by 0.02 mm/s on average, of a range of 0.7."}, "notes": ["The parameters are for atoms at rest. Velocities are for the γ ray of 86.5 keV. The coupling is eQVzz, for the ground level's tabulated quadrupole moment Q of +1270 mb (Stone, IAEA, INDC(NDS)-0833, 2021).", "The isomer shift is against a source in SmPd₃, from the density at the nucleus by a straight line that is fitted to the measured shifts of 17 sites. Thirteen of those sites are in closely related silicides, and none is in an oxide. In our tests on three metals, Vzz was 0.4 to 1.6 times the measured one.", "Spin–orbit coupling is left out, which can move the gradients at and beside Gd and In. In our tests it moved some heavy elements' by next to nothing, and Bi's in Bi₂Se₃ by over half.", "The gradients are those of the magnetic state, whose order, uneven filling of the orbitals or slight distortion can give a site a gradient or an asymmetry that the structure's symmetry forbids.", "The remaining notes are on the crystal's structure and ground state.", "r²SCAN can choose the wrong magnetic order in a metal."], "caution": "The crystal's structure or ground state is in some doubt; see the notes after the results.", "values": {"sites": {"Gd": {"isomer_shift_mm_per_s": 0.47, "quadrupole_coupling_mm_per_s": 4.07, "Vzz_1e21_V_per_m2": 9.26, "asymmetry": 0.73, "Vzz_axis": "along c"}}}, "structure": {"cell": {"a": 4.548, "b": 10.601, "c": 7.398}, "sites": [["Gd", "4c", 0, 0.0736, 0.25], ["Pd", "4c", 0, 0.7926, 0.25], ["In", "8f", 0, 0.3618, 0.0494]], "relaxed_in": "r²SCAN", "starting_structure": "a calculated one from the Alexandria database"}, "ground_state": {"method": "r²SCAN", "program": "dft", "energy_above_hull_meV_per_atom": 0, "magnetic_order": "ferromagnetic"}, "notes_on_the_results": {"notes": ["No hyperfine field is given, since in our tests at Eu and Gd its contact part was 3 to 8 times the whole measured field.", "The remaining notes are on the crystal's structure and ground state.", "Learned potentials relaxed some other structures of this formula and put them higher, and DFT didn't calculate them, so one may still be lower."]}, "run_times": {"this_property": ["r²SCAN single point with electric field gradients, 2 runs (8 atoms, spin-polarised): 56 s (1,120 k-points) and 80 s (2,240 k-points) on 16 vCPUs (AMD EPYC)."]}}